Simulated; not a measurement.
{"fragment": "CH3", "formula": "CH3", "covered_by": "CO*, 4 in the cell, or 3.4 a nm²", "face": "CoSi(100)", "about": "Part of a network of reactions for the thermal atomic layer deposition of CoSi on itself. The slab was cut from the crystal at rev-vdW-DF2's lattice (a = 4.419 Å), and is 7.5 Å thick, with its lowest 50% of atoms held and Co and Si outermost. In rev-vdW-DF2 it had the lowest surface energy, by only 1 to 3%, of 29 endings of 6 low-index faces that aren't polar, each in its smallest cell, at chemical potentials midway between those of the film's equilibria with its two neighbouring solids. In rev-vdW-DF2's tests of this slab with Cl, CO and an adatom, a finer k-mesh than the energies' moved an energy of adsorption by up to 0.008 eV (0.5%), a wider cell (where the site was the same) by 0.005 eV (0.3%), and more held layers by 0.01 eV (0.7%), where the percentages are of those energies' mean size. The clean slab has no moment in rev-vdW-DF2, but r²SCAN+rVV10 has a magnetic state that is 20 meV an atom lower, which isn't used.", "method": "Plane-wave PAW DFT in our DFT code. rev-vdW-DF2 made the structures and vibrations, from starts that learned potentials proposed, and r²SCAN+rVV10, optB88-vdW and RPBE are single points on those structures. optB88-vdW is close kin to rev-vdW-DF2, so their agreement shows little. RPBE has no dispersion, so it binds large fragments too weakly, to the slab and to each other. A star marks what is adsorbed. Energies are electronic, with no zero-point energy unless they say so. PET-MAD ran with D3 dispersion. The slab is Co48Si48, with its lowest 48 atoms held, in a cell of 1.17 nm² by 22.5 Å, with a dipole correction. Its k-mesh is 2×2 shifted for structures and 3×3 for energies, which are extrapolated from a Gaussian smearing of 0.2 eV. Each energy had a search for lower electronic states. rev-vdW-DF2's also tested for a magnet, and the other methods have spin only where it found one. In a bond or a structure the slab's atoms are marked (s) and the layer's (l), and z is from the slab's highest atom under the layer alone. Atoms count as bonded within 1.22 times the sum of their covalent radii plus 0.1 Å, and hollows of different stacking aren't told apart. Wavenumbers are with the slab held still, so by the reduced mass the stretch of a bond to one of its atoms is too low, by up to about half where that atom is much the lighter. The layer is held still too, so the stretch of a heavy atom's bond to one of its light atoms can be several times too low. The layer's copies are spectators, and whatever the equation names is added to them. Every structure has that same count, which stay whole on the slab but are arranged anew, and its energy is taken against the layer alone, as its own search arranged it, which needn't be the lowest way. What is added can squeeze the spectators into the rest of a small cell, which can cost more than on a wide face at this coverage. Only a metal atom that is added, bare or in a complex, may bond to spectators, and not if one of its ligands is their like. Any other bond to one counts as another species, and so as another step. Whether such a layer would form, or last at a process's temperature, isn't tested here.", "the_layer_alone_in_rev-vdW-DF2": {"copies_by_their_bonds": {"C to 1 Co": 4}}, "known_errors": ["Against 9 binding energies of H, O and small molecules on Ru, Rh and Ir, derived from measurements, the mean absolute error was 0.33 eV (29% of the mean size) in rev-vdW-DF2, 0.49 (43%) in r²SCAN+rVV10, 0.33 (29%) in optB88-vdW and 0.29 (25%) in RPBE. In rev-vdW-DF2, all of them were too strong. RPBE's error is mostly that of NH₃ and two alkanes, which it binds too weakly or not at all. In rev-vdW-DF2, 7 differences between them of over 0.2 eV (0.61 on average) were 25% off, and 100% had the right sign. So rev-vdW-DF2 missed our pass mark (0.2 eV and 25%, with differences under 50% off and 85% right in sign). Trends between faces are barely tested. No measured case had a halogen, a precursor or a large ligand, or was on Mo or a compound.", "That check is of clean faces. Among spectators only two values were checked, water's binding among O on Ru and CO's barrier to burning among O on Rh (with 0.44 of a layer, against the measured 0.5), and the mean absolute error was 0.18 eV (20% of the mean size) in rev-vdW-DF2, 0.33 (37%) in r²SCAN+rVV10, 0.18 (21%) in optB88-vdW and 0.27 (30%) in RPBE. These are too few for a pass.", "A lower arrangement may exist. A fragment that is no step's reactant has seldom had such a start.", "Of 161 random states and tops on covered faces, a search twice as long from another seed found one lower by over 0.1 eV for 29 (18%), by 1.12 eV at most, and only a higher one for 25. It found one for 1 of the 2 that had none.", "In 14 random cases with no spin in the narrower cells, VASP's r²SCAN+rVV10 gave the saddles' heights over their two ends within 0.008 eV of this program's on average (1.0% of their mean size), and 0.04 eV at worst."], "search": "The learned potential PET-MAD relaxed 68 starts, and then 32 changes to the lowest. Another learned potential relaxed the lowest again. DFT relaxed 5 of the proposed structures.", "reaction": "CH3(g) → CH3*", "its_energy_eV": {"covered": {"rev-vdW-DF2": -2.49, "r²SCAN+rVV10": -2.45, "optB88-vdW": -2.44, "RPBE": -1.9, "range": "0.59 eV, 25% of their mean size (0.05 eV without RPBE)", "signs": "agree"}, "clean": {"rev-vdW-DF2": -2.3, "r²SCAN+rVV10": -2.27, "optB88-vdW": -2.23, "RPBE": -1.78}}, "rise_from_the_clean_face_eV": {"rev-vdW-DF2": -0.19, "r²SCAN+rVV10": -0.18, "optB88-vdW": -0.2, "RPBE": -0.12, "range": "0.08 eV, 46% of their mean size (0.02 eV without RPBE)", "signs": "agree"}, "in_rev-vdW-DF2": {"bonded": "C to 1 Si; H to 1 Co", "bonded_on_the_clean_face": "C to 1 Co and 1 Si; H to 1 Co", "bonds_to_the_slab_Å": {"C1–Si(s)": [1.92], "H3–Co(s)": [1.84]}, "own_bonds_Å": {"C1–H2": 1.1, "C1–H3": 1.15, "C1–H4": 1.1}, "bader_charge_e": -0.62, "bader_charges_e": {"C1": -0.7, "H2": 0.05, "H3": -0.02, "H4": 0.06}, "work_function_eV": {"the_layer_alone": 5.53, "with_it": 5.38}, "to_the_nearest_spectators_Å": ["H4–C(l) 2.77", "H2–C(l) 4.17", "H3–C(l) 4.88"], "structure_Å": "C1 0.00 0.00 1.71; H2 -0.79 -0.61 2.17; H3 -0.45 1.06 1.68; H4 0.86 0.11 2.39; Si(s) 0.59 -0.72 0.03; Co(s) -0.46 1.45 -0.12; C(l) 2.89 -1.64 1.73; C(l) -0.31 -4.73 1.75; C(l) 2.85 4.66 1.74"}, "run_times": ["a search for a fragment's layers with the learned potential PET-MAD (132 atoms): 5,881 s on 16 vCPUs (AMD EPYC).", "anneals by molecular dynamics, and relaxations with a learned potential, and not DFT (104 atoms): 109 s on one shared H100.", "relaxations with a learned potential, and not DFT, 2 runs (104 to 108 atoms): 1 to 2 s each on one shared H100.", "rev-vdW-DF2 relaxation of a slab in our DFT code, 9 runs (104 to 108 atoms): 91 to 461 s each on 16 vCPUs (AMD EPYC, Intel Xeon).", "rev-vdW-DF2 single point on a slab in our DFT code, with a search for lower electronic states, 5 runs (104 to 108 atoms): 27 to 1,354 s each on 16 vCPUs (AMD EPYC, Intel Xeon).", "a search for a fragment's poses with the learned potential PET-MAD (100 atoms): 134 s on 16 vCPUs (AMD EPYC).", "a search for a fragment's poses among spectators with the learned potential PET-MAD (108 atoms): 405 s on 16 vCPUs (AMD EPYC).", "r²SCAN+rVV10 single point on a slab in our DFT code, with a search for lower electronic states, 2 runs (104 to 108 atoms): 168 to 447 s each on 16 vCPUs (AMD EPYC, Intel Xeon).", "optB88-vdW single point on a slab in our DFT code, with a search for lower electronic states, 2 runs (104 to 108 atoms): 94 to 104 s each on 16 vCPUs (Intel Xeon).", "RPBE single point on a slab in our DFT code, with a search for lower electronic states, 2 runs (104 to 108 atoms): 46 to 66 s each on 16 vCPUs (AMD EPYC).", "rev-vdW-DF2 force constants of an adsorbate by finite differences in our DFT code (108 atoms): 799 s on 16 vCPUs (Intel Xeon)."]}